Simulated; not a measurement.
{"formula": "Ir2ZnB", "space_group": "Cmcm", "property": "orbital make-up of the electronic states", "method": {"name": "r²SCAN, with Löwdin's projections of the states", "program": "our DFT code", "known_error": "In our tests on 61 crystals, our DFT code and VASP agreed within 0.05 eV on a centre and 1 point on a share nine times in ten, but another choice of orbitals often changes a share by 10 to 60% of itself, and typically moves a centre by 0.1 eV, or by 0.3 for an early metal's d and 0.7 for a metal's p."}, "notes": ["Our DFT code projects the states on free atoms' orbitals, made orthogonal by Löwdin's method, and our own script averages over energy, so counts and shares are approximate.", "A shell's centre is the mean energy of the middle 80% of its filled states, over all its element's atoms, and its marks are the means around their 10% and 90% points. Its count includes its share of the bonds, so a formally empty shell has one too.", "In our tests against measurement (in arXiv:1505.05245 and arXiv:2007.11150), r²SCAN put the d states of Zn and Cd 1.6 to 3.2 eV too high.", "Energies are from the Fermi level, and states are counted down to −12 eV, or −17 for Zn 3d and B 2p. A shell may have gaps between its marks, so its centre is a mean and needn't be a level. Weight in a distant band can pull a mark far out, and the centre too.", "Densities of states are of both spins, and are converged to about 5%, except beside narrow peaks and in dips. Those at the Fermi level are averaged over about 0.1 eV, so beside a steep edge they take in its tail.", "The rest of the states lies in shells that aren't named, such as most elements' outer s, or in no orbital, as between the atoms. Most metals' empty p shells aren't projected on, so their neighbours' counts and shares take in part of that weight.", "These states are calculated without spin–orbit coupling, which would split Ir 5d."], "structure": {"cell": {"a": 2.879, "b": 11.888, "c": 5.687}, "sites": [["Ir", "8f", 0, 0.1469, 0.0016], ["Zn", "4c", 0, 0.5022, 0.25], ["B", "4c", 0, 0.2868, 0.25]], "relaxed_in": "r²SCAN", "starting_structure": "a calculated one from the Alexandria database"}, "values": {"filled_shells": {"Ir 5d": {"electrons_per_atom": 8.1, "centre_eV": -3.48, "lower_mark_eV": -7.0, "upper_mark_eV": -0.9}, "Zn 3d": {"electrons_per_atom": 10.0, "centre_eV": -7.4, "lower_mark_eV": -7.9, "upper_mark_eV": -6.3}, "B 2p": {"electrons_per_atom": 2.5, "centre_eV": -5.42, "lower_mark_eV": -8.4, "upper_mark_eV": -2.0}}, "states_at_the_fermi_level_per_eV_per_atom": 0.32, "mean_states_per_eV_per_atom_in_ranges_from_the_fermi_level": {"−1.5 to 0 eV": 0.57, "−0.3 to 0 eV": 0.43, "0 to 0.3 eV": 0.32, "0 to 1.5 eV": 0.28}, "shares_at_the_fermi_level_percent": {"Ir 5d": 73, "B 2p": 8, "Zn 3d": 1, "the rest": 18}, "states_at_the_fermi_level_per_eV_per_atom_of_its_element": {"Ir 5d": 0.47, "Zn 3d": 0.017, "B 2p": 0.099}}, "ground_state": {"method": "r²SCAN", "program": "our DFT code", "energy_above_hull_meV_per_atom": 5, "magnetic_order": "none"}, "notes_on_the_results": {"notes": ["Within 1.5 eV of the Fermi level the density of states, per eV and atom and averaged over about 0.1 eV, is highest (0.87) at the lower end of that range. Within 1.5 eV of the Fermi level it is lowest (0.23) at +1.15 eV."]}, "run_times": {"this_property": ["Our DFT code, r²SCAN single point with density of states (8 atoms, 1,014 k-points, 6,348-point k-mesh for the density of states): 37 s on 16 vCPUs (AMD EPYC)."]}}